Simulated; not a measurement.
{"formula": "Ce2NiGa12", "space_group": "P4/nbm", "property": "plasma frequency and Fermi velocity", "method": {"name": "r²SCAN", "program": "The DFT code and BoltzTraP2 26.3.1", "known_error": "In our tests on 28 metals, its plasma frequencies missed the measured ones by 13% in the median and were mostly too high, most of all in the magnets Fe and FeSn, at 1.7 and 2.6 times the measured."}, "notes": ["These are the figures of the magnetic order that is given, and can change much with that order.", "Where Ce's 4f states lie at the Fermi level, their correlation can make the real velocity and plasma frequency far lower.", "The remaining notes are on the crystal's structure and ground state.", "r²SCAN leaves the 4f electron of trivalent Ce at the Fermi level, which can make an insulator a metal. A partly filled 4f shell has several states in r²SCAN, and a calculation can end in one that is up to 0.1 eV per atom above the lowest.", "r²SCAN can give a metal moments that are too large, or that the real one lacks, and can choose the wrong order."], "caution": "Some of these results are doubtful; see the notes after them.", "values": {"plasma_frequency_eV": null, "rms_fermi_velocity_1e5_m_per_s": null, "resistivity_times_mean_free_path_1e-16_ohm_m2": null}, "structure": {"origin_choice": 2, "cell": {"a": 6.02, "c": 15.37}, "sites": [["Ce", "4h", 0.75, 0.25, 0.2432], ["Ni", "2c", 0.75, 0.25, 0], ["Ga", "4g", 0.25, 0.25, 0.1811], ["Ga", "4g", 0.25, 0.25, 0.3401], ["Ga", "8m", 0.0003, 0.9997, 0.0832], ["Ga", "8m", 0.0718, 0.9282, 0.5718]], "relaxed_in": "r²SCAN", "starting_structure": "a measured one from the Crystallography Open Database"}, "ground_state": {"method": "r²SCAN", "program": "dft", "energy_above_hull_meV_per_atom": 0, "magnetic_order": "antiferromagnetic"}, "notes_on_the_results": {"notes": ["The sums over the Fermi surface are at 300 K, without spin–orbit coupling, averaged over magnetic domains. The plasma frequency is Drude's, unscreened. All electrons are taken to have one mean free path λ, which isn't calculated. Correlations that make electrons heavier are left out. The figures below failed a check, so they are only a guide, and aren't given as values.", "The plasma frequency is 2.85 eV in the ab plane and 1.70 along c, with a root mean square of 2.52. The root-mean-square velocity is 3.83 × 10⁵ m/s. On their own k-mesh, these sums have 0.31 states per eV and atom at the Fermi level.", "The resistivity times λ is 27.7 × 10⁻¹⁶ Ω m² in the ab plane and 59.9 along c, with a harmonic mean of 33.8.", "These figures aren't settled: between the two densest k-meshes that were used, the lowest, the middle and the highest plasma frequency differ by 0.05, 0.24 and 0.25 eV, and their root mean square by 8%.", "These figures fail our check of the slopes at some points, where the interpolated ones are about 10% too shallow.", "The remaining notes are on the crystal's structure and ground state.", "In its magnetic order, a distortion shifts atoms by up to 0.01 Å, which is averaged out in the structure that is given."]}, "run_times": {"this_property": ["r²SCAN single point with band energies, 18 runs (60 atoms, 96 k-points, spin-polarised): from 62 min (bands at 63 k-points) to 4.5 h (bands at 160 k-points) on 16 vCPUs, summing to 50 h.", "BoltzTraP2, band interpolation and Boltzmann transport, 5 runs (60 atoms): from 4 s (40 bands, 28 irreducible k-points) to 20 s (40 bands, 1,068 irreducible k-points) on 4 vCPUs, summing to 39 s.", "Together these used 793 vCPU-hours."]}}